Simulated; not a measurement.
{"formula": "CsCd(NO2)3", "space_group": "R3", "property": "electric field gradients and quadrupole couplings", "method": {"name": "r²SCAN", "program": "dft", "known_error": "In our tests on 74 crystals, 83 quadrupole couplings of various elements lay typically 10% from the measured ones, and within 25% four times in five, though small ones can be far off."}, "notes": ["The gradients are for atoms at rest. Vzz is the tensor's principal value of largest size. A coupling is the size of eQVzz/h, for the isotope's tabulated quadrupole moment Q (Stone, IAEA, INDC(NDS)-0833, 2021). A site's number counts its element's sites in the structure's order.", "The remaining notes are on the crystal's structure and ground state.", "The gap in r²SCAN is typically 20 to 30% too narrow, by our tests."], "caution": "The crystal's structure or ground state is in some doubt; see the notes after the results.", "structure": {"cell": {"a": 7.731, "c": 9.396}, "sites": [["Cs", "3a", 0, 0, 0], ["Cd", "3a", 0, 0, 0.4632], ["N", "9b", 0.1776, 0.3869, 0.3056], ["O", "9b", 0.0098, 0.2348, 0.2854], ["O", "9b", 0.1042, 0.7253, 0.4077]], "relaxed_in": "r²SCAN", "starting_structure": "a measured one from the Crystallography Open Database"}, "values": {"sites": {"Cs": {"Vzz_1e21_V_per_m2": -0.32, "asymmetry": 0.0, "isotope": "133Cs", "quadrupole_coupling_size_MHz": 0.027, "highest_NQR_line_MHz": 0.006}, "Cd": {"Vzz_1e21_V_per_m2": -2.79, "asymmetry": 0.0}, "N": {"Vzz_1e21_V_per_m2": -10.7, "asymmetry": 0.31, "Vzz_axis": "at 56° to its shortest bond (to O)", "isotope": "14N", "quadrupole_coupling_size_MHz": 5.31, "highest_NQR_line_MHz": 4.39}, "O1": {"Vzz_1e21_V_per_m2": -17.6, "asymmetry": 0.76, "isotope": "17O", "quadrupole_coupling_size_MHz": 10.9, "highest_NQR_line_MHz": 3.0}, "O2": {"Vzz_1e21_V_per_m2": -19.2, "asymmetry": 0.56, "isotope": "17O", "quadrupole_coupling_size_MHz": 11.9, "highest_NQR_line_MHz": 3.37}}}, "ground_state": {"method": "r²SCAN", "program": "dft", "energy_above_hull_meV_per_atom": 101, "magnetic_order": "none"}, "notes_on_the_results": {"notes": ["By Löwdin's projections, N's p orbital along the axis of Vzz holds 1.39 electrons, and the two across it 0.94 each on average. These counts move charge from anions to cations, so they compare only between sites with like neighbours, and to about 0.03 electron. In our tests such counts followed large changes of a gradient, but not always those of about 10%.", "The remaining notes are on the crystal's structure and ground state.", "Learned potentials relaxed some other structures of this formula and put them higher, and DFT didn't calculate them, so one may still be lower."]}, "run_times": {"this_property": ["r²SCAN single point with electric field gradients (11 atoms, 250 k-points): 17 s on 4 vCPUs (AMD EPYC).", "r²SCAN single point (11 atoms, 250 k-points): 18 s on 4 vCPUs (AMD EPYC).", "Together these used 2.3 vCPU-minutes."]}}